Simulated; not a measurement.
{"formula": "LaAlO3", "space_group": "Pm-3m", "property": "electric field gradients and quadrupole couplings", "method": {"name": "r²SCAN", "program": "dft", "known_error": "In our tests on 74 crystals, 83 quadrupole couplings of various elements lay typically 10% from the measured ones, and within 25% four times in five, though small ones can be far off."}, "notes": ["The gradients are for atoms at rest. Vzz is the tensor's principal value of largest size. A coupling is the size of eQVzz/h, for the isotope's tabulated quadrupole moment Q (Stone, IAEA, INDC(NDS)-0833, 2021).", "The remaining notes are on the crystal's structure and ground state.", "A measured crystal that otherwise matches it is reported with a distortion to a lower symmetry, which the calculated one lacks.", "The gap in r²SCAN is typically 20 to 30% too narrow, by our tests."], "structure": {"cell": {"a": 3.787}, "sites": [["La", "1a", 0, 0, 0], ["Al", "1b", 0.5, 0.5, 0.5], ["O", "3c", 0, 0.5, 0.5]], "relaxed_in": "r²SCAN", "starting_structure": "a calculated one from the Materials Project"}, "values": {"sites": {"La": {"Vzz_1e21_V_per_m2": 0.0}, "Al": {"Vzz_1e21_V_per_m2": 0.0}, "O": {"Vzz_1e21_V_per_m2": 1.81, "asymmetry": 0.0, "Vzz_axis": "along ⟨100⟩ (towards a neighbouring Al)", "isotope": "17O", "quadrupole_coupling_size_MHz": 1.12, "highest_NQR_line_MHz": 0.336}}}, "measured": ["The measured quadrupole coupling of its La atoms is 7.1 ± 0.4 MHz, for ¹³⁹La, by nuclear magnetic resonance, on a powder, for the crystal whose published structure has space group R-3c (Spencer Noakes, thesis, 2013)."], "ground_state": {"method": "r²SCAN", "program": "dft", "energy_above_hull_meV_per_atom": 0, "magnetic_order": "none"}, "notes_on_the_results": {"notes": ["By Löwdin's projections, O's p orbital along the axis of Vzz holds 1.68 electrons, and the two across it 1.70 each on average. These counts move charge from anions to cations, so they compare only between sites with like neighbours, and to about 0.03 electron. So small an imbalance says little about the gradient."]}, "run_times": {"this_property": ["r²SCAN single point with electric field gradients (5 atoms, 686 k-points): 4 s on 4 vCPUs (Intel Xeon).", "r²SCAN single point (5 atoms, 686 k-points): 4 s on 4 vCPUs (Intel Xeon).", "Together these used 32 vCPU-seconds."]}}